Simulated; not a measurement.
{"material": "amorphous Ta₂Ti₂O₉ on GaSb", "family": "amorphous insulators on silicon, germanium and other cubic channels", "design": {"channel": "GaSb", "host": "Ta", "guest": "Ti", "share": 0.5, "nitrogen": 0}, "what": "one periodic stack of amorphous Ta₂Ti₂O₉ and GaSb(001), with two interfaces", "formula": "Ga48Ta24Ti24O120Sb40", "method": "A stack is periodic, with two abrupt interfaces on GaSb(001), and has no native oxide, interlayer, hydrogen or fixed charge. Both of the channel's faces end in Ga. The insulator has just enough extra anions to take the electrons of the faces' cut bonds. The insulator was melted and quenched between the faces by the learned potential PET-MAD, with every mass set to 25 u, under restraints that keep the channel whole, its back bonds free of anions, the anions apart and the film unpolarised. Then r²SCAN relaxed it for up to about eight steps at one k-point, with the channel's inner planes held, and lined up the two sides by the potentials at their atoms. The insulator's edges are medians over 6 cells of the glass alone, which PET-MAD quenched and r²SCAN relaxed. They are from PBE0 with 1/ε∞ of exact exchange, in one snapshot of PET-MAD's zero-point and 300 K vibrations. The channel's edges are HSE06's at r²SCAN's lattice, with the valence edge raised as spin–orbit coupling raises r²SCAN's. The code is our DFT code, but for the channel's lattice and spin–orbit shift and the glass's ε∞, which are VASP's.", "check_against_measurements": {"summary": "This method failed its check, against internal photoemission from one group on 12 channels and photoemission from seven groups on silicon. Between channels, a change in the insulator's conduction edge over the channel's valence edge was 0.68 eV off (root mean square), where 0.5 was allowed and predicting no change gives 0.70. A change of insulator was 0.69 eV off for electrons, against 0.64, and 0.87 for holes, against 0.92. Without silica, both were about twice as far off as predicting no change. Against internal photoemission, the conduction edges of insulators other than silica lay 0.5 eV too low on silicon, on average, and 0.5 eV too high on germanium. Barriers for holes were 0.7 eV too high on average, and Al₂O₃'s and HfO₂'s on silicon 0.9 to 2.3 eV too high. Nine of the alloy channels weren't compared, SiGe among them. The channel's gap, which the barrier for electrons subtracts, is unchecked, as are the density, the permittivity and the bonds.", "properties": {}}, "caveats": ["The potential feels no long-range field, and it sets where the ions near the interface end up, and so the interface's dipole. Melting eight pairs again in r²SCAN moved their mean barriers by up to 0.7 eV, and the standard errors leave that out.", "A stack has a gap if r²SCAN gives it over 0.3 eV at its one k-point. The others are averaged in, and the mean is unsound if they are the majority.", "By our own rule, a cell is partly crystallised if its cations' strongest Bragg peak is over half a perfect crystal's. Glassy ones have 0.15 to 0.4 of it, and some lie between.", "The hybrid's gaps of these glasses can miss those of real films by about 2 eV either way. Silica's is 9.9 eV against a measured 8.9 (Afanas'ev and Stesmans, 2000)."], "this_stack": {"electron_barrier_ev": 0.838, "hole_barrier_ev": 3.797, "r2scan_gap_at_one_k_point_ev": 0.449}, "mean_of_all_stacks": {"electron_barrier_ev": 1.053, "hole_barrier_ev": 3.582, "percent_with_a_gap": 100.0}, "partly_crystallised": false, "strongest_bragg_peak_of_the_cations": 0.267, "mean_atom_of_the_channel_faces": {"bonds_to_insulator_anions": 1.938, "bonds_to_insulator_cations": 0.062, "bonds_along_the_face": 0.0, "share_with_under_four_bonds": 0.062}, "largest_force_left_ev_angstrom": 0.038, "quench_ps": 14.1, "structure_from_learned_potential": {"lattice_angstrom": [[12.272, 0.0, 0.0], [0.0, 12.272, 0.0], [0.0, 0.0, 35.704]], "sites_fractional": [["Ga", 0.9985, 0.9773, 0.4343], ["Ga", 0.2895, 0.2835, 0.4164], ["Ga", 0.0207, 0.5065, 0.428], ["Ga", 0.2767, 0.7731, 0.4348], ["Ga", 0.4727, 0.9635, 0.4256], ["Ga", 0.7478, 0.2575, 0.436], ["Ga", 0.4766, 0.4664, 0.4326], ["Ga", 0.7864, 0.7779, 0.4311], ["Sb", 0.1207, 0.3694, 0.3836], ["Sb", 0.378, 0.116, 0.3837], ["Sb", 0.1284, 0.8674, 0.389], ["Sb", 0.3776, 0.623, 0.3912], ["Sb", 0.6213, 0.3675, 0.3883], ["Sb", 0.876, 0.1229, 0.3929], ["Sb", 0.6327, 0.8718, 0.3869], ["Sb", 0.8756, 0.6214, 0.3894], ["Ga", 0.9926, 0.2409, 0.3445], ["Ga", 0.2432, 0.9959, 0.344], ["Ga", 0.9996, 0.7477, 0.3453], ["Ga", 0.2524, 0.5043, 0.3452], ["Ga", 0.5013, 0.2484, 0.3431], ["Ga", 0.7526, 0.0049, 0.3456], ["Ga", 0.5008, 0.7451, 0.346], ["Ga", 0.7463, 0.4969, 0.3459], ["Sb", 0.125, 0.125, 0.3007], ["Sb", 0.375, 0.375, 0.3007], ["Sb", 0.125, 0.625, 0.3007], ["Sb", 0.375, 0.875, 0.3007], ["Sb", 0.625, 0.125, 0.3007], ["Sb", 0.875, 0.375, 0.3007], ["Sb", 0.625, 0.625, 0.3007], ["Sb", 0.875, 0.875, 0.3007], ["Ga", 0.0, 0.0, 0.2578], ["Ga", 0.25, 0.25, 0.2578], ["Ga", 0.0, 0.5, 0.2578], ["Ga", 0.25, 0.75, 0.2578], ["Ga", 0.5, 0.0, 0.2578], ["Ga", 0.75, 0.25, 0.2578], ["Ga", 0.5, 0.5, 0.2578], ["Ga", 0.75, 0.75, 0.2578], ["Sb", 0.125, 0.375, 0.2148], ["Sb", 0.375, 0.125, 0.2148], ["Sb", 0.125, 0.875, 0.2148], ["Sb", 0.375, 0.625, 0.2148], ["Sb", 0.625, 0.375, 0.2148], ["Sb", 0.875, 0.125, 0.2148], ["Sb", 0.625, 0.875, 0.2148], ["Sb", 0.875, 0.625, 0.2148], ["Ga", 0.0, 0.25, 0.1719], ["Ga", 0.25, 0.0, 0.1719], ["Ga", 0.0, 0.75, 0.1719], ["Ga", 0.25, 0.5, 0.1719], ["Ga", 0.5, 0.25, 0.1719], ["Ga", 0.75, 0.0, 0.1719], ["Ga", 0.5, 0.75, 0.1719], ["Ga", 0.75, 0.5, 0.1719], ["Sb", 0.125, 0.125, 0.1289], ["Sb", 0.375, 0.375, 0.1289], ["Sb", 0.125, 0.625, 0.1289], ["Sb", 0.375, 0.875, 0.1289], ["Sb", 0.625, 0.125, 0.1289], ["Sb", 0.875, 0.375, 0.1289], ["Sb", 0.625, 0.625, 0.1289], ["Sb", 0.875, 0.875, 0.1289], ["Ga", 0.0037, 0.9976, 0.0849], ["Ga", 0.2507, 0.2528, 0.0832], ["Ga", 0.0073, 0.4927, 0.0863], ["Ga", 0.2506, 0.7491, 0.0846], ["Ga", 0.5026, 0.9987, 0.0871], ["Ga", 0.7513, 0.2506, 0.0851], ["Ga", 0.4964, 0.5028, 0.0858], ["Ga", 0.7563, 0.7446, 0.0881], ["Sb", 0.1181, 0.3717, 0.0379], ["Sb", 0.3917, 0.1322, 0.0432], ["Sb", 0.1445, 0.8879, 0.0412], ["Sb", 0.361, 0.6127, 0.0406], ["Sb", 0.6318, 0.3895, 0.0437], ["Sb", 0.8731, 0.119, 0.0441], ["Sb", 0.6275, 0.8665, 0.0491], ["Sb", 0.8912, 0.6294, 0.0463], ["Ga", 0.03, 0.1961, 0.0003], ["Ga", 0.264, 0.033, 0.9959], ["Ga", 0.0264, 0.7471, 0.0038], ["Ga", 0.2011, 0.5292, 0.9929], ["Ga", 0.4856, 0.2878, 0.0026], ["Ga", 0.7523, 0.9765, 0.0028], ["Ga", 0.4982, 0.7445, 0.0083], ["Ga", 0.7882, 0.4887, 0.004], ["Ti", 0.5115, 0.1157, 0.7264], ["O", 0.1648, 0.9232, 0.8296], ["Ta", 0.8128, 0.3712, 0.7575], ["O", 0.9514, 0.2504, 0.8801], ["Ti", 0.3071, 0.1, 0.902], ["O", 0.4777, 0.2179, 0.6134], ["O", 0.2292, 0.7328, 0.4831], ["O", 0.572, 0.6827, 0.9675], ["Ta", 0.8171, 0.8759, 0.5052], ["O", 0.1378, 0.5962, 0.438], ["O", 0.5469, 0.8862, 0.916], ["O", 0.8698, 0.8319, 0.8407], ["O", 0.7799, 0.5844, 0.9634], ["O", 0.9172, 0.5094, 0.7615], ["O", 0.9984, 0.5312, 0.6105], ["O", 0.4315, 0.9334, 0.8009], ["O", 0.0147, 0.4269, 0.9215], ["O", 0.8704, 0.2493, 0.533], ["O", 0.9893, 0.8012, 0.9538], ["O", 0.4052, 0.7145, 0.9172], ["O", 0.2248, 0.4701, 0.9453], ["O", 0.3116, 0.6949, 0.6886], ["Ti", 0.0248, 0.5024, 0.5609], ["O", 0.1369, 0.6726, 0.6478], ["Ti", 0.6417, 0.1963, 0.8102], ["O", 0.6073, 0.3892, 0.6535], ["O", 0.6508, 0.6563, 0.8956], ["Ta", 0.6097, 0.0776, 0.5025], ["O", 0.7582, 0.8299, 0.9725], ["O", 0.8743, 0.8059, 0.5423], ["O", 0.1487, 0.4356, 0.7656], ["O", 0.4881, 0.3861, 0.7242], ["O", 0.1646, 0.1271, 0.9074], ["O", 0.1886, 0.4817, 0.6645], ["O", 0.9759, 0.2055, 0.6655], ["O", 0.7501, 0.9832, 0.9036], ["O", 0.5632, 0.1047, 0.8971], ["O", 0.2743, 0.5174, 0.5111], ["O", 0.3697, 0.3683, 0.4448], ["Ti", 0.1181, 0.1895, 0.6659], ["O", 0.8957, 0.8788, 0.4533], ["Ta", 0.1152, 0.7436, 0.9244], ["O", 0.978, 0.9409, 0.7959], ["O", 0.0745, 0.62, 0.534], ["O", 0.9559, 0.6866, 0.7927], ["Ta", 0.7102, 0.7046, 0.9463], ["O", 0.9014, 0.4473, 0.5432], ["O", 0.7945, 0.3727, 0.7068], ["O", 0.3285, 0.7626, 0.8368], ["O", 0.0827, 0.163, 0.5506], ["O", 0.7079, 0.6485, 0.8144], ["Ti", 0.8301, 0.3147, 0.8594], ["O", 0.1223, 0.392, 0.5601], ["O", 0.6805, 0.461, 0.7678], ["Ta", 0.3207, 0.9103, 0.835], ["Ta", 0.6391, 0.618, 0.7624], ["O", 0.6779, 0.9509, 0.5167], ["O", 0.7464, 0.8914, 0.7797], ["O", 0.879, 0.0266, 0.5149], ["O", 0.6492, 0.0559, 0.9766], ["O", 0.0422, 0.0839, 0.8479], ["O", 0.2898, 0.0919, 0.8457], ["O", 0.6855, 0.2441, 0.591], ["Ti", 0.8647, 0.3063, 0.663], ["O", 0.9297, 0.8089, 0.7351], ["Ta", 0.014, 0.9245, 0.8481], ["O", 0.1746, 0.0854, 0.7703], ["O", 0.7734, 0.6634, 0.7439], ["O", 0.3672, 0.2273, 0.9142], ["O", 0.5553, 0.1614, 0.6817], ["O", 0.9913, 0.211, 0.9489], ["O", 0.5776, 0.9932, 0.7454], ["O", 0.815, 0.3725, 0.4605], ["Ta", 0.6229, 0.9696, 0.8789], ["O", 0.7855, 0.2136, 0.9332], ["O", 0.1595, 0.2608, 0.7083], ["O", 0.4763, 0.6164, 0.8517], ["O", 0.1445, 0.1121, 0.99], ["O", 0.8746, 0.6093, 0.8579], ["Ti", 0.227, 0.7189, 0.7287], ["Ta", 0.4334, 0.226, 0.5632], ["O", 0.123, 0.6554, 0.9756], ["O", 0.5668, 0.2661, 0.9595], ["Ti", 0.1648, 0.1271, 0.8203], ["O", 0.8673, 0.3808, 0.9818], ["O", 0.2908, 0.5887, 0.5957], ["O", 0.3517, 0.357, 0.792], ["O", 0.4558, 0.4732, 0.9141], ["O", 0.9642, 0.9867, 0.8996], ["O", 0.5824, 0.591, 0.7132], ["O", 0.0005, 0.4215, 0.6873], ["Ta", 0.6494, 0.158, 0.9389], ["O", 0.7445, 0.2422, 0.7764], ["O", 0.4155, 0.8503, 0.984], ["O", 0.2404, 0.3809, 0.884], ["O", 0.2795, 0.534, 0.8266], ["Ti", 0.2136, 0.406, 0.8087], ["O", 0.093, 0.6444, 0.7264], ["Ti", 0.4991, 0.6125, 0.8986], ["Ta", 0.5946, 0.9046, 0.7879], ["Ta", 0.0415, 0.5567, 0.6583], ["O", 0.3717, 0.3579, 0.9793], ["O", 0.233, 0.8308, 0.9315], ["Ta", 0.4939, 0.3808, 0.7781], ["O", 0.3288, 0.3542, 0.5746], ["O", 0.4759, 0.5261, 0.5533], ["O", 0.5631, 0.7581, 0.7739], ["O", 0.3749, 0.8749, 0.445], ["O", 0.5095, 0.0424, 0.4677], ["O", 0.8551, 0.3582, 0.6163], ["Ta", 0.7577, 0.7225, 0.8563], ["Ti", 0.5657, 0.4464, 0.5215], ["O", 0.8091, 0.7716, 0.9076], ["O", 0.4913, 0.3181, 0.5254], ["O", 0.6953, 0.4166, 0.5437], ["O", 0.7557, 0.2079, 0.6605], ["Ti", 0.8735, 0.9023, 0.9343], ["O", 0.5703, 0.324, 0.8211], ["Ti", 0.5284, 0.4761, 0.6868], ["O", 0.8022, 0.3973, 0.8983], ["O", 0.6941, 0.1795, 0.477], ["Ta", 0.6177, 0.2451, 0.6391], ["O", 0.7306, 0.2098, 0.8512], ["O", 0.0703, 0.4864, 0.8402], ["O", 0.3673, 0.0681, 0.7217], ["Ti", 0.3353, 0.4963, 0.5582], ["O", 0.3718, 0.9484, 0.8834], ["O", 0.877, 0.9933, 0.971], ["Ti", 0.0685, 0.3619, 0.7293], ["Ta", 0.934, 0.6563, 0.733], ["O", 0.0212, 0.4755, 0.4798], ["Ti", 0.9179, 0.3675, 0.4946], ["Ta", 0.2794, 0.5929, 0.6486], ["Ta", 0.1618, 0.6014, 0.4906], ["O", 0.1737, 0.2322, 0.6212], ["O", 0.7397, 0.7627, 0.4785], ["O", 0.1537, 0.0486, 0.6827], ["O", 0.0622, 0.0438, 0.4751], ["O", 0.0575, 0.8057, 0.8798], ["O", 0.4141, 0.5193, 0.6598], ["O", 0.1561, 0.2698, 0.8207], ["O", 0.6418, 0.8406, 0.8455], ["Ti", 0.7933, 0.3305, 0.568], ["O", 0.3061, 0.6764, 0.767], ["O", 0.9574, 0.2987, 0.7531], ["Ti", 0.8954, 0.3357, 0.9357], ["O", 0.4901, 0.5387, 0.7848], ["O", 0.9181, 0.6265, 0.6815], ["O", 0.8578, 0.4081, 0.8182], ["Ta", 0.9884, 0.1304, 0.5103], ["O", 0.5291, 0.1129, 0.5453], ["Ta", 0.3962, 0.8613, 0.933], ["Ti", 0.1851, 0.2559, 0.5719], ["Ta", 0.9444, 0.5436, 0.8178], ["O", 0.9965, 0.2509, 0.4768], ["Ti", 0.0178, 0.1354, 0.904], ["Ti", 0.1278, 0.4717, 0.8958], ["Ti", 0.3736, 0.6293, 0.8112], ["Ta", 0.2265, 0.02, 0.7271], ["O", 0.1521, 0.6185, 0.899], ["O", 0.6132, 0.0382, 0.8253], ["O", 0.5274, 0.2096, 0.7658], ["O", 0.2198, 0.8718, 0.7351], ["O", 0.2996, 0.1613, 0.5551], ["O", 0.555, 0.4953, 0.4749], ["Ta", 0.3445, 0.3784, 0.9275], ["O", 0.3318, 0.0166, 0.9475], ["Ti", 0.8835, 0.8367, 0.7834]]}, "structure_after_r2scan": {"lattice_angstrom": [[12.272, 0.0, 0.0], [0.0, 12.272, 0.0], [0.0, 0.0, 35.704]], "sites_fractional": [["Ga", 0.9908, 0.9848, 0.4322], ["Ga", 0.2871, 0.2807, 0.4155], ["Ga", 0.0186, 0.5051, 0.4246], ["Ga", 0.2658, 0.7749, 0.4336], ["Ga", 0.4671, 0.9589, 0.4242], ["Ga", 0.7411, 0.2613, 0.4342], ["Ga", 0.4714, 0.4698, 0.4298], ["Ga", 0.7842, 0.7797, 0.4299], ["Sb", 0.1192, 0.3657, 0.3825], ["Sb", 0.376, 0.1142, 0.3832], ["Sb", 0.1224, 0.8718, 0.3886], ["Sb", 0.3705, 0.6258, 0.3911], ["Sb", 0.6171, 0.3706, 0.3868], ["Sb", 0.87, 0.1269, 0.3922], ["Sb", 0.6301, 0.8708, 0.3867], ["Sb", 0.874, 0.6235, 0.3886], ["Ga", 0.9905, 0.2391, 0.3435], ["Ga", 0.2417, 0.9952, 0.3432], ["Ga", 0.999, 0.7477, 0.3446], ["Ga", 0.2511, 0.5032, 0.3449], ["Ga", 0.4997, 0.2468, 0.3425], ["Ga", 0.7501, 0.0036, 0.3452], ["Ga", 0.4986, 0.7433, 0.3456], ["Ga", 0.7459, 0.4974, 0.3451], ["Sb", 0.125, 0.125, 0.3007], ["Sb", 0.375, 0.375, 0.3007], ["Sb", 0.125, 0.625, 0.3007], ["Sb", 0.375, 0.875, 0.3007], ["Sb", 0.625, 0.125, 0.3007], ["Sb", 0.875, 0.375, 0.3007], ["Sb", 0.625, 0.625, 0.3007], ["Sb", 0.875, 0.875, 0.3007], ["Ga", 0.0, 0.0, 0.2578], ["Ga", 0.25, 0.25, 0.2578], ["Ga", 0.0, 0.5, 0.2578], ["Ga", 0.25, 0.75, 0.2578], ["Ga", 0.5, 0.0, 0.2578], ["Ga", 0.75, 0.25, 0.2578], ["Ga", 0.5, 0.5, 0.2578], ["Ga", 0.75, 0.75, 0.2578], ["Sb", 0.125, 0.375, 0.2148], ["Sb", 0.375, 0.125, 0.2148], ["Sb", 0.125, 0.875, 0.2148], ["Sb", 0.375, 0.625, 0.2148], ["Sb", 0.625, 0.375, 0.2148], ["Sb", 0.875, 0.125, 0.2148], ["Sb", 0.625, 0.875, 0.2148], ["Sb", 0.875, 0.625, 0.2148], ["Ga", 0.0, 0.25, 0.1719], ["Ga", 0.25, 0.0, 0.1719], ["Ga", 0.0, 0.75, 0.1719], ["Ga", 0.25, 0.5, 0.1719], ["Ga", 0.5, 0.25, 0.1719], ["Ga", 0.75, 0.0, 0.1719], ["Ga", 0.5, 0.75, 0.1719], ["Ga", 0.75, 0.5, 0.1719], ["Sb", 0.125, 0.125, 0.1289], ["Sb", 0.375, 0.375, 0.1289], ["Sb", 0.125, 0.625, 0.1289], ["Sb", 0.375, 0.875, 0.1289], ["Sb", 0.625, 0.125, 0.1289], ["Sb", 0.875, 0.375, 0.1289], ["Sb", 0.625, 0.625, 0.1289], ["Sb", 0.875, 0.875, 0.1289], ["Ga", 0.002, 0.9993, 0.0855], ["Ga", 0.2508, 0.2537, 0.0829], ["Ga", 0.0059, 0.4942, 0.086], ["Ga", 0.2487, 0.7514, 0.0843], ["Ga", 0.5018, 0.9994, 0.086], ["Ga", 0.7451, 0.2575, 0.0861], ["Ga", 0.4935, 0.5046, 0.0854], ["Ga", 0.7524, 0.7481, 0.0876], ["Sb", 0.1171, 0.3737, 0.0365], ["Sb", 0.388, 0.1328, 0.0408], ["Sb", 0.1385, 0.8885, 0.0398], ["Sb", 0.3572, 0.615, 0.039], ["Sb", 0.6244, 0.3891, 0.0417], ["Sb", 0.877, 0.1335, 0.0458], ["Sb", 0.6278, 0.8693, 0.0455], ["Sb", 0.8851, 0.6286, 0.0454], ["Ga", 0.0285, 0.203, 0.9984], ["Ga", 0.2534, 0.0346, 0.9953], ["Ga", 0.0177, 0.7466, 0.0037], ["Ga", 0.1965, 0.5307, 0.9913], ["Ga", 0.478, 0.2898, 0.9995], ["Ga", 0.7466, 0.0084, 0.0076], ["Ga", 0.4958, 0.7444, 0.0063], ["Ga", 0.7827, 0.487, 0.0038], ["Ti", 0.4979, 0.1119, 0.7236], ["O", 0.1478, 0.9268, 0.8274], ["Ta", 0.8012, 0.3698, 0.7561], ["O", 0.9352, 0.2468, 0.8781], ["Ti", 0.2909, 0.0975, 0.9], ["O", 0.4654, 0.2247, 0.6111], ["O", 0.2078, 0.7377, 0.4809], ["O", 0.5626, 0.6788, 0.9643], ["Ta", 0.811, 0.8821, 0.5036], ["O", 0.1404, 0.5866, 0.436], ["O", 0.5296, 0.8857, 0.9123], ["O", 0.858, 0.829, 0.8382], ["O", 0.7724, 0.574, 0.9608], ["O", 0.9016, 0.5103, 0.7596], ["O", 0.9865, 0.5357, 0.6117], ["O", 0.4198, 0.9317, 0.8004], ["O", 0.0008, 0.424, 0.9191], ["O", 0.8584, 0.2558, 0.5314], ["O", 0.9764, 0.8032, 0.9534], ["O", 0.3911, 0.7136, 0.9148], ["O", 0.213, 0.4706, 0.9425], ["O", 0.299, 0.6988, 0.6869], ["Ti", 0.0127, 0.507, 0.5618], ["O", 0.127, 0.6804, 0.6448], ["Ti", 0.6277, 0.1967, 0.8084], ["O", 0.5955, 0.3897, 0.6526], ["O", 0.6388, 0.6506, 0.8922], ["Ta", 0.6022, 0.0816, 0.5004], ["O", 0.7521, 0.816, 0.9694], ["O", 0.8721, 0.8193, 0.5415], ["O", 0.1325, 0.4378, 0.7659], ["O", 0.4647, 0.389, 0.7213], ["O", 0.1481, 0.1202, 0.9048], ["O", 0.1801, 0.4887, 0.6613], ["O", 0.9656, 0.2098, 0.6642], ["O", 0.7321, 0.9833, 0.9039], ["O", 0.5481, 0.1045, 0.8953], ["O", 0.2651, 0.5215, 0.5089], ["O", 0.3687, 0.3684, 0.4421], ["Ti", 0.1072, 0.1918, 0.6649], ["O", 0.8896, 0.8846, 0.4513], ["Ta", 0.1015, 0.744, 0.9245], ["O", 0.9631, 0.9439, 0.7943], ["O", 0.0642, 0.6183, 0.5337], ["O", 0.945, 0.686, 0.7897], ["Ta", 0.7017, 0.693, 0.9435], ["O", 0.8903, 0.4542, 0.5421], ["O", 0.7844, 0.3722, 0.7052], ["O", 0.3059, 0.7619, 0.8326], ["O", 0.0722, 0.1683, 0.549], ["O", 0.6933, 0.6452, 0.812], ["Ti", 0.8172, 0.3154, 0.8578], ["O", 0.1078, 0.3945, 0.5594], ["O", 0.6704, 0.461, 0.7654], ["Ta", 0.3034, 0.9098, 0.8329], ["Ta", 0.6231, 0.615, 0.761], ["O", 0.672, 0.956, 0.5153], ["O", 0.7336, 0.8917, 0.7775], ["O", 0.8702, 0.0365, 0.5093], ["O", 0.638, 0.0693, 0.9777], ["O", 0.0244, 0.0836, 0.846], ["O", 0.2761, 0.0917, 0.8432], ["O", 0.673, 0.2499, 0.5893], ["Ti", 0.8512, 0.3069, 0.6609], ["O", 0.9159, 0.8086, 0.733], ["Ta", 0.9974, 0.9247, 0.8478], ["O", 0.1615, 0.0852, 0.7686], ["O", 0.7563, 0.6629, 0.7413], ["O", 0.3499, 0.2273, 0.9104], ["O", 0.544, 0.1571, 0.6791], ["O", 0.9783, 0.2093, 0.9472], ["O", 0.5645, 0.9907, 0.7431], ["O", 0.805, 0.3792, 0.4586], ["Ta", 0.6084, 0.9707, 0.8773], ["O", 0.7728, 0.2139, 0.9299], ["O", 0.1503, 0.2649, 0.7068], ["O", 0.465, 0.6291, 0.848], ["O", 0.1404, 0.1196, 0.9847], ["O", 0.8616, 0.6086, 0.855], ["Ti", 0.2107, 0.7171, 0.726], ["Ta", 0.4218, 0.234, 0.5606], ["O", 0.1117, 0.6543, 0.974], ["O", 0.555, 0.272, 0.9547], ["Ti", 0.1489, 0.1242, 0.819], ["O", 0.8578, 0.3761, 0.9807], ["O", 0.2787, 0.5968, 0.5924], ["O", 0.3316, 0.3532, 0.79], ["O", 0.4411, 0.4739, 0.9081], ["O", 0.9442, 0.9856, 0.8982], ["O", 0.5673, 0.5908, 0.7113], ["O", 0.9942, 0.4288, 0.6873], ["Ta", 0.6365, 0.1595, 0.9367], ["O", 0.7311, 0.241, 0.7746], ["O", 0.4103, 0.8489, 0.982], ["O", 0.2258, 0.3831, 0.8803], ["O", 0.2698, 0.5325, 0.8252], ["Ti", 0.194, 0.4061, 0.8096], ["O", 0.076, 0.641, 0.7201], ["Ti", 0.4847, 0.615, 0.8952], ["Ta", 0.5815, 0.9042, 0.7863], ["Ta", 0.0318, 0.5669, 0.6592], ["O", 0.3633, 0.3596, 0.9754], ["O", 0.2208, 0.8286, 0.9325], ["Ta", 0.4713, 0.3765, 0.7753], ["O", 0.3165, 0.3621, 0.5729], ["O", 0.4662, 0.5373, 0.5507], ["O", 0.5494, 0.7579, 0.772], ["O", 0.372, 0.8684, 0.4441], ["O", 0.506, 0.0404, 0.4655], ["O", 0.8442, 0.3608, 0.6147], ["Ta", 0.7427, 0.7215, 0.854], ["Ti", 0.5552, 0.4556, 0.5194], ["O", 0.7949, 0.7687, 0.9042], ["O", 0.4775, 0.3295, 0.5232], ["O", 0.6847, 0.422, 0.5415], ["O", 0.7447, 0.2081, 0.6576], ["Ti", 0.8525, 0.8957, 0.9367], ["O", 0.5517, 0.3223, 0.8175], ["Ti", 0.5123, 0.478, 0.6846], ["O", 0.7902, 0.3984, 0.8962], ["O", 0.6847, 0.1839, 0.4746], ["Ta", 0.6047, 0.2466, 0.637], ["O", 0.7128, 0.2129, 0.8494], ["O", 0.0594, 0.4866, 0.8382], ["O", 0.3539, 0.0642, 0.7191], ["Ti", 0.327, 0.5033, 0.5557], ["O", 0.3498, 0.9439, 0.8817], ["O", 0.8563, 0.9941, 0.971], ["Ti", 0.0573, 0.3633, 0.7282], ["Ta", 0.9141, 0.6567, 0.7308], ["O", 0.0074, 0.4863, 0.4773], ["Ti", 0.9071, 0.3771, 0.4929], ["Ta", 0.2681, 0.6004, 0.6452], ["Ta", 0.1493, 0.6022, 0.4889], ["O", 0.1649, 0.2328, 0.6204], ["O", 0.7407, 0.7636, 0.4778], ["O", 0.1382, 0.0506, 0.682], ["O", 0.058, 0.0541, 0.4723], ["O", 0.0474, 0.8107, 0.8794], ["O", 0.4044, 0.5267, 0.6559], ["O", 0.1389, 0.2676, 0.8189], ["O", 0.6311, 0.8411, 0.843], ["Ti", 0.7825, 0.3364, 0.5658], ["O", 0.2882, 0.6691, 0.7638], ["O", 0.9457, 0.2985, 0.7514], ["Ti", 0.8824, 0.3331, 0.9345], ["O", 0.475, 0.5351, 0.7823], ["O", 0.8994, 0.6288, 0.6793], ["O", 0.8471, 0.4074, 0.8162], ["Ta", 0.982, 0.1377, 0.5073], ["O", 0.5154, 0.1224, 0.5417], ["Ta", 0.3818, 0.861, 0.9321], ["Ti", 0.1735, 0.2603, 0.5708], ["Ta", 0.9332, 0.5438, 0.8156], ["O", 0.9875, 0.2611, 0.4754], ["Ti", 0.9998, 0.1314, 0.9027], ["Ti", 0.1158, 0.473, 0.8955], ["Ti", 0.3591, 0.6295, 0.8086], ["Ta", 0.2123, 0.018, 0.7257], ["O", 0.1331, 0.6211, 0.897], ["O", 0.6012, 0.0389, 0.8227], ["O", 0.512, 0.2107, 0.7612], ["O", 0.2034, 0.8693, 0.7332], ["O", 0.2878, 0.17, 0.5521], ["O", 0.5485, 0.5005, 0.4728], ["Ta", 0.3326, 0.3788, 0.9243], ["O", 0.3209, 0.0163, 0.9455], ["Ti", 0.8721, 0.8399, 0.7816]]}, "definitions": "The barrier for holes is the channel's valence edge less the insulator's, and that for electrons is the insulator's conduction edge less the channel's. By our own rule, the glass's valence edge passes over one filled level for every 20 anions, which in oxides usually puts it 0.2 to 0.7 eV under the highest, and with nitrogen can put it further. Its conduction edge passes over up to as many empty levels that are spread over fewer than ten atoms.", "run_times": ["r²SCAN and HSE06 on the channel's crystal in our DFT code (8 atoms): 64 s on 16 vCPUs (AMD EPYC).", "melt, quench and vibrations of the glass with PET-MAD, 6 runs (104 atoms): 1,567 to 2,513 s each on 4 vCPUs (AMD EPYC).", "r²SCAN relaxation of the glass in our DFT code, 6 runs (104 atoms): 155 to 322 s each on 16 vCPUs (AMD EPYC, Intel Xeon).", "levels of the glass in our DFT code, once with HSE06 and twice with dielectric-dependent PBE0, 6 runs (104 atoms): 269 to 443 s each on 16 vCPUs (AMD EPYC, Intel Xeon).", "melt and quench of the insulator on the channel with PET-MAD, 10 runs (256 atoms): 718 to 1,366 s each on 16 vCPUs (AMD EPYC, Intel Xeon).", "r²SCAN relaxation of the stack in our DFT code, 10 runs (256 atoms): 258 to 1,908 s each on 16 vCPUs (AMD EPYC, Intel Xeon)."]}